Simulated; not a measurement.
{"series": "Core levels after a step on bare Ta(110): SiH₂Cl₂ loses one Cl after another, the first as it arrives from the gas", "what_changes": "the number of ligands already lost", "about": "These values are gathered from the members' own records, and the series may have further members that aren't given here. A pair of members is compared in the methods that have both. The methods disagree on it if two put it in opposite orders, each by more than any stated margin, and it's otherwise too close to tell if one is within that margin. Signs are counted likewise. A percentage is null where the mean size is within the margin. Agreement between methods doesn't show that they're right.", "quantities": [{"quantity": "Si 2p3/2 binding energy from the Fermi level, in eV", "methods_and_checks": ["Plane-wave PAW DFT in VASP 6.6.1, as the difference of total energies with and without a core hole, corrected on a surface for the hole's periodic images. Each functional takes the same structure, which r²SCAN+rVV10 in our DFT code relaxed, mostly from a learned potential's proposal. Each element's binding energies are tied to one measured line, so the functionals' agreement on their size shows little, and it's their changes between members that test them. The runs have a frozen core, and on our test molecules r²SCAN's 2p shifts of Al, Si, P and S were on average 6 to 7% larger than all-electron PySCF's, by up to 0.6 eV, and some metals' were off by as large a share or more. A small shift whose initial- and final-state parts nearly cancel can be off by a larger one. A member with unlike atoms of an element gives the sort that its note names. Unless the quantity names an element, that atom can be of another element from one member to the next, as the one that binds comes first. Outside metals each face has its own zero, its vacuum level, so a change of binding energy between faces includes that of their potentials, and spectra wouldn't show it as it stands. Members can differ in their site and coverage, and their own records have the known errors."], "members": [{"member": "0", "note": "2p3/2 of Si in ClH2Si, bonded to 2 H and Cl, and to 3 Ta of the surface; its own record has a doubt; its sort is unchecked against measurements", "r²SCAN": 100.08, "RPBE": 100.11, "PBEsol": 100.16}, {"member": "1", "note": "2p3/2 of Si in SiH2, bonded to 2 H, and to 3 Ta of the surface; its sort is unchecked against measurements", "r²SCAN": 98.81, "RPBE": 98.93, "PBEsol": 99.02}], "agreement": {"margin": 0.1, "all methods": {"on_each_member's_sign": {"agree": 2, "disagree": 0}, "on_each_pair's_order": {"agree": 1, "disagree": 0}}, "RPBE against r²SCAN": {"on_each_member's_sign": {"agree": 2, "disagree": 0}, "on_each_pair's_order": {"agree": 1, "disagree": 0}, "mean_difference": 0.075, "mean_absolute_difference_as_percent_of_the_mean_size": 0.1, "mean_absolute_difference_in_changes_between_members_as_percent_of_their_mean_size": 7.1}, "PBEsol against r²SCAN": {"on_each_member's_sign": {"agree": 2, "disagree": 0}, "on_each_pair's_order": {"agree": 1, "disagree": 0}, "mean_difference": 0.145, "mean_absolute_difference_as_percent_of_the_mean_size": 0.1, "mean_absolute_difference_in_changes_between_members_as_percent_of_their_mean_size": 10.2}}}, {"quantity": "Cl 2p3/2 binding energy from the Fermi level, in eV", "methods_and_checks": ["Plane-wave PAW DFT in VASP 6.6.1, as the difference of total energies with and without a core hole, corrected on a surface for the hole's periodic images. Each functional takes the same structure, which r²SCAN+rVV10 in our DFT code relaxed, mostly from a learned potential's proposal. Each element's binding energies are tied to one measured line, so the functionals' agreement on their size shows little, and it's their changes between members that test them. The runs have a frozen core, and on our test molecules r²SCAN's 2p shifts of Al, Si, P and S were on average 6 to 7% larger than all-electron PySCF's, by up to 0.6 eV, and some metals' were off by as large a share or more. A small shift whose initial- and final-state parts nearly cancel can be off by a larger one. A member with unlike atoms of an element gives the sort that its note names. Unless the quantity names an element, that atom can be of another element from one member to the next, as the one that binds comes first. Outside metals each face has its own zero, its vacuum level, so a change of binding energy between faces includes that of their potentials, and spectra wouldn't show it as it stands. Members can differ in their site and coverage, and their own records have the known errors."], "members": [{"member": "0", "note": "2p3/2 of Cl, bonded to 3 Ta of the surface; its own record has a doubt; its sort is unchecked against measurements", "r²SCAN": 199.73, "RPBE": 199.74, "PBEsol": 199.76}, {"member": "1", "note": "2p3/2 of Cl, bonded to 3 Ta of the surface; its sort is unchecked against measurements", "r²SCAN": 199.72, "RPBE": 199.73, "PBEsol": 199.75}], "agreement": {"margin": 0.1, "all methods": {"on_each_member's_sign": {"agree": 2, "disagree": 0}, "on_each_pair's_order": {"agree": 0, "disagree": 0, "too_close_to_tell": 1}}, "RPBE against r²SCAN": {"on_each_member's_sign": {"agree": 2, "disagree": 0}, "on_each_pair's_order": {"agree": 0, "disagree": 0, "too_close_to_tell": 1}, "mean_difference": 0.01, "mean_absolute_difference_as_percent_of_the_mean_size": 0.0, "mean_absolute_difference_in_changes_between_members_as_percent_of_their_mean_size": null}, "PBEsol against r²SCAN": {"on_each_member's_sign": {"agree": 2, "disagree": 0}, "on_each_pair's_order": {"agree": 0, "disagree": 0, "too_close_to_tell": 1}, "mean_difference": 0.03, "mean_absolute_difference_as_percent_of_the_mean_size": 0.0, "mean_absolute_difference_in_changes_between_members_as_percent_of_their_mean_size": null}}}, {"quantity": "shift from the substrate's own line, of a surface atom that the species has changed, in eV", "methods_and_checks": ["Plane-wave PAW DFT in VASP 6.6.1, as the difference of total energies with and without a core hole, corrected on a surface for the hole's periodic images. Each functional takes the same structure, which r²SCAN+rVV10 in our DFT code relaxed, mostly from a learned potential's proposal. Each element's binding energies are tied to one measured line, so the functionals' agreement on their size shows little, and it's their changes between members that test them. The runs have a frozen core, and on our test molecules r²SCAN's 2p shifts of Al, Si, P and S were on average 6 to 7% larger than all-electron PySCF's, by up to 0.6 eV, and some metals' were off by as large a share or more. A small shift whose initial- and final-state parts nearly cancel can be off by a larger one. A member with unlike atoms of an element gives the sort that its note names. Unless the quantity names an element, that atom can be of another element from one member to the next, as the one that binds comes first. Outside metals each face has its own zero, its vacuum level, so a change of binding energy between faces includes that of their potentials, and spectra wouldn't show it as it stands. Members can differ in their site and coverage, and their own records have the known errors."], "members": [{"member": "0", "note": "4f7/2 of surface Ta bonded to 10 Ta, and to Cl of the species; its own record has a doubt; its sort is unchecked against measurements", "r²SCAN": 0.56, "RPBE": 0.52, "PBEsol": 0.53}, {"member": "1", "note": "4f7/2 of surface Ta bonded to 10 Ta, and to Cl and Si of the species; its sort is unchecked against measurements", "r²SCAN": 0.51, "RPBE": 0.47, "PBEsol": 0.47}], "agreement": {"margin": 0.1, "all methods": {"on_each_member's_sign": {"agree": 2, "disagree": 0}, "on_each_pair's_order": {"agree": 0, "disagree": 0, "too_close_to_tell": 1}}, "RPBE against r²SCAN": {"on_each_member's_sign": {"agree": 2, "disagree": 0}, "on_each_pair's_order": {"agree": 0, "disagree": 0, "too_close_to_tell": 1}, "mean_difference": -0.04, "mean_absolute_difference_as_percent_of_the_mean_size": 7.5, "mean_absolute_difference_in_changes_between_members_as_percent_of_their_mean_size": null}, "PBEsol against r²SCAN": {"on_each_member's_sign": {"agree": 2, "disagree": 0}, "on_each_pair's_order": {"agree": 0, "disagree": 0, "too_close_to_tell": 1}, "mean_difference": -0.035, "mean_absolute_difference_as_percent_of_the_mean_size": 6.5, "mean_absolute_difference_in_changes_between_members_as_percent_of_their_mean_size": null}}}]}